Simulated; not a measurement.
{"formula": "Rb2AgBr3", "space_group": "Pnma", "property": "effective masses", "method": {"name": "r²SCAN+rVV10 without spin–orbit coupling or phonons, as the bare bands' conductivity masses, averaged over each edge's carriers at 300 K", "program": "The DFT code and BoltzTraP2 26.3.1", "known_error": "We have no test on bands as narrow as its holes', whose masses depend strongly on the functional, and whose real carriers often hop as small polarons, while in our tests the electrons' masses of 12 semiconductors were 8% off HSE06's."}, "notes": ["A carrier's mass is the harmonic mean over directions.", "The distance to the next band is the least at one k-point, among the states within 0.1 eV of the edge.", "Values are capped at 50 mₑ. A heavier mass is only rough, and the interpolation's noise can make it far too light.", "Coordinates of k are in the reciprocal axes of the conventional cell.", "The remaining notes are on the crystal's structure and ground state.", "r²SCAN+rVV10 puts Cu's and Ag's filled d levels too high, so such a compound's gap is typically 1 to 2 eV too narrow, and can close."], "caution": "Some of these results are doubtful; see the notes after them.", "values": {"electron_mass_mₑ": 0.38, "electron_masses_by_direction_mₑ": {"along b": 0.31, "along a": 0.41, "along c": 0.43}, "electron_density_of_states_mass_mₑ": 0.37, "effective_density_of_conduction_states_at_300_K_per_cm3": 5.7e+18, "conduction_bottom_at": "Γ", "distance_to_the_next_conduction_band_eV": 0.36, "hole_mass_mₑ": 8.3, "hole_masses_by_direction_mₑ": {"along b": 3.1, "along a": 45, "along c": "over 50"}, "hole_density_of_states_mass_mₑ": 9.0, "effective_density_of_valence_states_at_300_K_per_cm3": 6.8e+20, "valence_top_at": "near k = (0.37, 0, 0)", "distance_to_the_next_valence_band_eV": 0.0}, "structure": {"cell": {"a": 9.474, "b": 4.627, "c": 18.512}, "sites": [["Rb", "4c", 0.073, 0.25, 0.2116], ["Rb", "4c", 0.248, 0.25, 0.9591], ["Ag", "4c", 0.1281, 0.25, 0.6348], ["Br", "4c", 0.0036, 0.25, 0.4009], ["Br", "4c", 0.1936, 0.25, 0.7767], ["Br", "4c", 0.3846, 0.25, 0.5722]], "relaxed_in": "r²SCAN+rVV10", "starting_structure": "a calculated one from the Materials Project"}, "ground_state": {"method": "r²SCAN+rVV10", "program": "dft", "energy_above_hull_meV_per_atom": 0, "magnetic_order": "none"}, "notes_on_the_results": {"notes": ["Holes, whose edge lies at a point near k = (0.37, 0, 0): 3.11 mₑ along b, 44.8 along a and 59 along c, with a harmonic mean of 8.32. Their density-of-states mass, with all bands and valleys, is 9.02 mₑ. At the edge's own wavevector, the next band lies 0.03 eV lower. Among the states within 0.1 eV of the edge, that vertical distance falls to zero.", "With spin–orbit coupling the valence top is at Γ, so the holes' masses may differ from these."]}, "run_times": {"this_property": ["r²SCAN+rVV10 single point with band energies, 6 runs (24 atoms, 12 k-points): from 15 s (bands at 24 k-points) to 67 s (bands at 320 k-points) on 16 vCPUs (AMD EPYC), summing to 3.4 min.", "r²SCAN+rVV10 single point with band energies (24 atoms, 12 k-points, bands at 1 k-point): 21 s on 4 vCPUs (AMD EPYC).", "BoltzTraP2, band interpolation and Boltzmann transport (24 atoms, 14 bands, 250 irreducible k-points): 11 s on 4 vCPUs (AMD EPYC).", "Together these used 57 vCPU-minutes."]}}